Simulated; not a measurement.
{"series": "Ions by the loss of F from GaMeₙF, in the gas", "what_changes": "the number of Me ligands, n", "about": "These values are gathered from the members' own records, and the series may have further members that aren't given here. A pair of members is compared in the methods that have both. The methods disagree on it if two put it in opposite orders, each by more than any stated margin, and it's otherwise too close to tell if one is within that margin. Signs are counted likewise. A percentage is null where the mean size is within the margin. Agreement between methods doesn't show that they're right.", "quantities": [{"quantity": "the threshold at 0 K of dissociative attachment, with the electron on what is lost, in eV", "methods_and_checks": ["A threshold is the least energy that an electron has to bring for the parts at rest, with no barrier or resonance calculated, and a negative one means that the step gives out energy. Single points in PySCF, in a triple-zeta basis with diffuse functions (quadruple zeta for CCSD(T)), on ωB97X-D3(BJ) structures, with a shared spin–orbit shift and, unless the value is vertical, zero-point energy. A member may never have been made. Each ion has the lowest form that any start reached. Other isomers weren't searched for, and may lie lower. Thresholds of attachment aren't checked against measurements."], "members": [{"member": "e⁻ + GaF → Ga + F⁻", "ωB97M-V": 2.63, "PBE0-D3(BJ)": 2.61, "r²SCAN-D4": 2.7, "B2GP-PLYP-D3(BJ)": 2.63, "CCSD(T)": 2.65}, {"member": "e⁻ + GaMeF → GaMe + F⁻", "ωB97M-V": 0.64, "PBE0-D3(BJ)": 0.79, "r²SCAN-D4": 0.96, "B2GP-PLYP-D3(BJ)": 0.7, "CCSD(T)": 0.66}, {"member": "e⁻ + GaMe2F → GaMe2 + F⁻", "ωB97M-V": 2.48, "PBE0-D3(BJ)": 2.44, "r²SCAN-D4": 2.49, "B2GP-PLYP-D3(BJ)": 2.48, "CCSD(T)": 2.56}], "agreement": {"margin": 0.05, "all methods": {"on_each_member's_sign": {"agree": 3, "disagree": 0}, "on_each_pair's_order": {"agree": 3, "disagree": 0}}, "PBE0-D3(BJ) against ωB97M-V": {"on_each_member's_sign": {"agree": 3, "disagree": 0}, "on_each_pair's_order": {"agree": 3, "disagree": 0}, "mean_difference": 0.03, "mean_absolute_difference_as_percent_of_the_mean_size": 3.7, "mean_absolute_difference_in_changes_between_members_as_percent_of_their_mean_size": 9.5}, "r²SCAN-D4 against ωB97M-V": {"on_each_member's_sign": {"agree": 3, "disagree": 0}, "on_each_pair's_order": {"agree": 3, "disagree": 0}, "mean_difference": 0.133, "mean_absolute_difference_as_percent_of_the_mean_size": 7.0, "mean_absolute_difference_in_changes_between_members_as_percent_of_their_mean_size": 15.6}, "B2GP-PLYP-D3(BJ) against ωB97M-V": {"on_each_member's_sign": {"agree": 3, "disagree": 0}, "on_each_pair's_order": {"agree": 3, "disagree": 0}, "mean_difference": 0.02, "mean_absolute_difference_as_percent_of_the_mean_size": 1.0, "mean_absolute_difference_in_changes_between_members_as_percent_of_their_mean_size": 3.0}, "CCSD(T) against ωB97M-V": {"on_each_member's_sign": {"agree": 3, "disagree": 0}, "on_each_pair's_order": {"agree": 3, "disagree": 0}, "mean_difference": 0.04, "mean_absolute_difference_as_percent_of_the_mean_size": 2.1, "mean_absolute_difference_in_changes_between_members_as_percent_of_their_mean_size": 3.0}}}, {"quantity": "the threshold at 0 K of dissociative ionisation, in eV", "methods_and_checks": ["A threshold is the least energy that an electron has to bring for the parts at rest, with no barrier or resonance calculated, and a negative one means that the step gives out energy. Single points in PySCF, in a triple-zeta basis with diffuse functions (quadruple zeta for CCSD(T)), on ωB97X-D3(BJ) structures, with a shared spin–orbit shift and, unless the value is vertical, zero-point energy. A member may never have been made. Each ion has the lowest form that any start reached. Other isomers weren't searched for, and may lie lower. The check that follows covers only the members that are marked as within it. On 16 measured thresholds of dissociative ionisation (of halomethanes, three hydrides and three carbonyls), ωB97M-V is off by a mean of 0.25 eV (2.1%), which passes the limit of 3% that was set beforehand, as do its trends."], "members": [{"member": "e⁻ + GaF → Ga⁺ + F + 2 e⁻", "ωB97M-V": 11.88, "PBE0-D3(BJ)": 11.87, "r²SCAN-D4": 12.15, "B2GP-PLYP-D3(BJ)": 11.93, "CCSD(T)": 11.97}, {"member": "e⁻ + GaMeF → GaMe⁺ + F + 2 e⁻", "ωB97M-V": 11.79, "PBE0-D3(BJ)": 11.73, "r²SCAN-D4": 11.97, "B2GP-PLYP-D3(BJ)": 11.81, "CCSD(T)": 11.89}, {"member": "e⁻ + GaMe2F → GaMe2⁺ + F + 2 e⁻", "ωB97M-V": 11.7, "PBE0-D3(BJ)": 11.57, "r²SCAN-D4": 11.78, "B2GP-PLYP-D3(BJ)": 11.71, "CCSD(T)": 11.85}], "agreement": {"margin": 0.05, "all methods": {"on_each_member's_sign": {"agree": 3, "disagree": 0}, "on_each_pair's_order": {"agree": 2, "disagree": 0, "too_close_to_tell": 1}}, "PBE0-D3(BJ) against ωB97M-V": {"on_each_member's_sign": {"agree": 3, "disagree": 0}, "on_each_pair's_order": {"agree": 3, "disagree": 0}, "mean_difference": -0.0667, "mean_absolute_difference_as_percent_of_the_mean_size": 0.6, "mean_absolute_difference_in_changes_between_members_as_percent_of_their_mean_size": 66.7}, "r²SCAN-D4 against ωB97M-V": {"on_each_member's_sign": {"agree": 3, "disagree": 0}, "on_each_pair's_order": {"agree": 3, "disagree": 0}, "mean_difference": 0.177, "mean_absolute_difference_as_percent_of_the_mean_size": 1.5, "mean_absolute_difference_in_changes_between_members_as_percent_of_their_mean_size": 105.6}, "B2GP-PLYP-D3(BJ) against ωB97M-V": {"on_each_member's_sign": {"agree": 3, "disagree": 0}, "on_each_pair's_order": {"agree": 3, "disagree": 0}, "mean_difference": 0.0267, "mean_absolute_difference_as_percent_of_the_mean_size": 0.2, "mean_absolute_difference_in_changes_between_members_as_percent_of_their_mean_size": 22.2}, "CCSD(T) against ωB97M-V": {"on_each_member's_sign": {"agree": 3, "disagree": 0}, "on_each_pair's_order": {"agree": 2, "disagree": 0, "too_close_to_tell": 1}, "mean_difference": 0.113, "mean_absolute_difference_as_percent_of_the_mean_size": 1.0, "mean_absolute_difference_in_changes_between_members_as_percent_of_their_mean_size": 33.3}}}, {"quantity": "the threshold at 0 K of dissociative attachment, with the electron on what remains, in eV", "methods_and_checks": ["A threshold is the least energy that an electron has to bring for the parts at rest, with no barrier or resonance calculated, and a negative one means that the step gives out energy. Single points in PySCF, in a triple-zeta basis with diffuse functions (quadruple zeta for CCSD(T)), on ωB97X-D3(BJ) structures, with a shared spin–orbit shift and, unless the value is vertical, zero-point energy. A member may never have been made. Each ion has the lowest form that any start reached. Other isomers weren't searched for, and may lie lower. Thresholds of attachment aren't checked against measurements."], "members": [{"member": "e⁻ + GaF → Ga⁻ + F", "note": "One determinant may give only part of the spin–orbit lowering of the free Ga⁻, so thresholds that produce it may be too high.", "ωB97M-V": 5.79, "PBE0-D3(BJ)": 5.5, "r²SCAN-D4": 5.57, "B2GP-PLYP-D3(BJ)": 5.81, "CCSD(T)": 5.74}, {"member": "e⁻ + GaMe2F → GaMe2⁻ + F", "ωB97M-V": 4.83, "PBE0-D3(BJ)": 4.78, "r²SCAN-D4": 4.89, "B2GP-PLYP-D3(BJ)": 4.9, "CCSD(T)": 4.85}], "agreement": {"margin": 0.05, "all methods": {"on_each_member's_sign": {"agree": 2, "disagree": 0}, "on_each_pair's_order": {"agree": 1, "disagree": 0}}, "PBE0-D3(BJ) against ωB97M-V": {"on_each_member's_sign": {"agree": 2, "disagree": 0}, "on_each_pair's_order": {"agree": 1, "disagree": 0}, "mean_difference": -0.17, "mean_absolute_difference_as_percent_of_the_mean_size": 3.2, "mean_absolute_difference_in_changes_between_members_as_percent_of_their_mean_size": 25.0}, "r²SCAN-D4 against ωB97M-V": {"on_each_member's_sign": {"agree": 2, "disagree": 0}, "on_each_pair's_order": {"agree": 1, "disagree": 0}, "mean_difference": -0.08, "mean_absolute_difference_as_percent_of_the_mean_size": 2.6, "mean_absolute_difference_in_changes_between_members_as_percent_of_their_mean_size": 29.2}, "B2GP-PLYP-D3(BJ) against ωB97M-V": {"on_each_member's_sign": {"agree": 2, "disagree": 0}, "on_each_pair's_order": {"agree": 1, "disagree": 0}, "mean_difference": 0.045, "mean_absolute_difference_as_percent_of_the_mean_size": 0.8, "mean_absolute_difference_in_changes_between_members_as_percent_of_their_mean_size": 5.2}, "CCSD(T) against ωB97M-V": {"on_each_member's_sign": {"agree": 2, "disagree": 0}, "on_each_pair's_order": {"agree": 1, "disagree": 0}, "mean_difference": -0.015, "mean_absolute_difference_as_percent_of_the_mean_size": 0.7, "mean_absolute_difference_in_changes_between_members_as_percent_of_their_mean_size": 7.3}}}]}